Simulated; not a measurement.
{"formula": "SrCa2YAu4", "space_group": "R-3m", "property": "orbital make-up of the electronic states", "method": {"name": "r²SCAN, with Löwdin's projections of the states", "program": "our DFT code", "known_error": "In our tests on 61 crystals, our DFT code and VASP agreed within 0.05 eV on a centre and 1 point on a share nine times in ten, but another choice of orbitals often changes a share by 10 to 60% of itself, and typically moves a centre by 0.1 eV, or by 0.3 for an early metal's d and 0.7 for a metal's p."}, "notes": ["Our DFT code projects the states on free atoms' orbitals, made orthogonal by Löwdin's method, and our own script averages over energy, so counts and shares are approximate.", "A shell's centre is the mean energy of the middle 80% of its filled states, over all its element's atoms, and its marks are the means around their 10% and 90% points. Its count includes its share of the bonds, so a formally empty shell has one too.", "Energies are from the Fermi level, and states are counted down to −12 eV, or −17 for Y 4d. A shell may have gaps between its marks, so its centre is a mean and needn't be a level. Weight in a distant band can pull a mark far out, and the centre too.", "Densities of states are of both spins, and are converged to about 5%, except beside narrow peaks and in dips. Those at the Fermi level are averaged over about 0.1 eV, so beside a steep edge they take in its tail.", "The empty d shells of Sr and Ca are projected on for the shares, and not for the counts.", "The d shells of Sr, Ca and Y are wide enough to take in part of the neighbours' states, so their weight in the filled states and at the Fermi level can be too high.", "These states are calculated without spin–orbit coupling, which would split Au 5d."], "caution": "Some of these results are doubtful; see the notes after them.", "values": {"filled_shells": {"Y 4d": {"electrons_per_atom": 2.4, "centre_eV": -2.45, "lower_mark_eV": -5.4, "upper_mark_eV": -0.2}, "Au 5d": {"electrons_per_atom": 9.8, "centre_eV": -4.8, "lower_mark_eV": -5.3, "upper_mark_eV": -4.1}}, "states_at_the_fermi_level_per_eV_per_atom": 0.6, "mean_states_per_eV_per_atom_in_ranges_from_the_fermi_level": {"−1.5 to 0 eV": 0.38, "−0.3 to 0 eV": 0.59, "0 to 0.3 eV": 0.62, "0 to 1.5 eV": 0.55}, "shares_at_the_fermi_level_percent": {"Y 4d": 20, "Ca 3d": 18, "Sr 4d": 15, "Au 5d": 5, "the rest": 41}, "states_at_the_fermi_level_per_eV_per_atom_of_its_element": {"Sr 4d": 0.73, "Ca 3d": 0.43, "Y 4d": 0.98, "Au 5d": 0.06}}, "structure": {"cell": {"a": 5.126, "c": 25.605}, "sites": [["Sr", "3a", 0, 0, 0], ["Ca", "6c", 0, 0, 0.2495], ["Y", "3b", 0, 0, 0.5], ["Au", "6c", 0, 0, 0.1316], ["Au", "6c", 0, 0, 0.3832]], "relaxed_in": "r²SCAN", "starting_structure": "a calculated one from the Alexandria database"}, "ground_state": {"method": "r²SCAN", "program": "our DFT code", "energy_above_hull_meV_per_atom": 46, "magnetic_order": "none"}, "notes_on_the_results": {"notes": ["Within 1.5 eV of the Fermi level the density of states, per eV and atom and averaged over about 0.1 eV, is highest (0.63) at +0.20 eV. Within 1.5 eV of the Fermi level it is lowest (0.13) at the lower end of that range.", "The rest of the states lies in shells that aren't named, such as most elements' outer s, or in no orbital, as between the atoms. At the Fermi level it is so large that the named shells are a poor description. Most metals' empty p shells aren't projected on, so their neighbours' counts and shares take in part of that weight."]}, "run_times": {"this_property": ["Our DFT code, r²SCAN single point with density of states, 2 runs (8 atoms, 8×8×8 k-mesh, 15×15×15 k-mesh for the density of states): 27 s each on 16 vCPUs (AMD EPYC).", "Of these, the runs added for the analysis of the shells (methods run: r²SCAN) used 7.2 vCPU-minutes.", "Of these, the runs added for the analysis of the Fermi level (methods run: r²SCAN) used 7.2 vCPU-minutes.", "A calculation may also rest on runs that weren't added for it."]}}